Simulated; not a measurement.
{"formula": "ZrO2", "space_group": "Pca2_1", "property": "a dopant's or impurity's charge states, levels and formation energy", "of": {"defect": "C on O's site", "site": ["O", "4a", 0.1342, 0.4323, 0.3583]}, "series": ["Guests on O's site in ZrO2 (Pca2_1)", "C on O's site in different crystals"], "results": {"r²SCAN": {"method": {"name": "r²SCAN supercell at one k-point, searched from several starting structures in PBEsol, corrected for its size, and set against HSE06's band edges, with the energies of the states that are stable or nearly so from a larger supercell of 192 atoms", "program": "VASP 6.6.1 for the supercells and the alignment of the band edges, and our DFT code for the host's permittivities, gap in HSE06 and competing phases, with our own scripts for the search, the relaxations and the size correction", "known_error": "As it's run here, against 16 measured levels of s and p elements on a site (12 in Si or Ge), this method was 0.09 eV off on average, or 7% of the gap (34% at worst), where guessing mid-gap is 31% off. That passed our mark. It gave no value for 2 more. The tests of the method as it's run here weren't blind: the calculation, and our rules for which values count, were refined after results on those cases had been seen, though nothing was fitted to them. Formation energies were checked only for 8 interstitial 3d metals in Si, and were 0.43 eV (16%) from measured ones on average, and mostly too low.", "formation_energies": "They are VASP's, all lowered by 0.21 eV, which is our DFT code's difference from it on single points at a charge of +3, each with its own elements. That is because VASP's PAW files here are lighter. At a charge of −1 the shifted energy still lies about 0.13 eV below our DFT code's."}, "values": {"host_band_gap_in_HSE06_eV": 5.5, "stable_charges": [4, 3, 2, 1, -1, -2], "further_charges_may_be_stable": true, "transition_levels": [{"charges": "+4/+3", "above_valence_band_eV": 2.28, "below_conduction_band_eV": 3.22}, {"charges": "+3/+2", "above_valence_band_eV": 2.78, "below_conduction_band_eV": 2.72}, {"charges": "+2/+1", "above_valence_band_eV": 2.95, "below_conduction_band_eV": 2.54}, {"charges": "+1/-1", "above_valence_band_eV": 2.96, "below_conduction_band_eV": 2.54}, {"charges": "-1/-2", "above_valence_band_eV": 3.26, "below_conduction_band_eV": 2.24}], "formation_energy_with_fermi_level_at_valence_band_top_eV": {"+4": -6.7, "+3": -4.42, "+2": -1.65, "+1": 1.31, "0": 4.28, "-1": 7.24, "-2": 10.49}, "formation_energy_with_fermi_level_in_mid_gap_eV": 3.82, "growth_for_these_energies": {"favours_the_defect": "most", "chemical_potentials_from_elements_at_0_K_eV": {"C": 0.0, "O": -4.59}, "in_equilibrium_with": ["elemental C", "solid ZrC from the Materials Project"]}, "unpaired_electrons": {"+4": 0, "+3": 1, "+2": 0, "+1": 1, "-1": 1, "-2": 0}, "capture_of_a_carrier": {"charge_before": 2, "captures": "hole", "zero_phonon_line_eV": 2.78, "relaxation_energy_eV": 1.21, "mean_phonon_energy_meV": null, "huang_rhys_factor": null, "classical_barrier_to_nonradiative_capture_eV": null, "emission_peak_if_radiative_eV": 1.57, "emission_width_at_300_K_eV": 0.71}}, "bader_charges": {"method": "Bader's partition of r²SCAN's density in our DFT code, on VASP's structures and spins, in units of e. They are usually much smaller than formal charges.", "by_the_cell's_charge": {"+4": {"guest": 1.09, "atom_that_it_replaces": -1.34, "nearest_neighbours": [{"element": "O", "count": 2, "mean_charge": -1.3, "in_the_perfect_crystal": -1.34}]}, "+3": {"guest": 0.53, "atom_that_it_replaces": -1.34, "nearest_neighbours": [{"element": "O", "count": 2, "mean_charge": -1.27, "in_the_perfect_crystal": -1.34}]}, "+2": {"guest": -0.04, "atom_that_it_replaces": -1.34, "nearest_neighbours": [{"element": "O", "count": 2, "mean_charge": -1.21, "in_the_perfect_crystal": -1.34}]}, "+1": {"guest": -0.52, "atom_that_it_replaces": -1.34, "nearest_neighbours": [{"element": "O", "count": 1, "mean_charge": -1.23, "in_the_perfect_crystal": -1.34}]}, "−1": {"guest": -1.47, "atom_that_it_replaces": -1.34, "nearest_neighbours": [{"element": "Zr", "count": 3, "mean_charge": 2.54, "in_the_perfect_crystal": 2.69}]}, "−2": {"guest": -1.85, "atom_that_it_replaces": -1.34, "nearest_neighbours": [{"element": "Zr", "count": 4, "mean_charge": 2.53, "in_the_perfect_crystal": 2.69}]}}}, "second_code": {"method": "Our DFT code repeated the stable states in r²SCAN as single points on VASP's structures and spins, with its own PAW files and its own energies of the elements. It then searched each for a lower electronic state, with the spin free and the atoms held. The structures, the band edges, any change in a larger supercell and any hydrogen-like estimate are taken from the first calculation, so those aren't checked.", "levels_above_valence_band": {"(+4/+3)": {"VASP_eV": 2.28, "dft_eV": 2.37, "difference_as_percent_of_the_gap": 1.6}, "(+3/+2)": {"VASP_eV": 2.78, "dft_eV": 2.82, "difference_as_percent_of_the_gap": 0.7}, "(+2/+1)": {"VASP_eV": 2.95, "dft_eV": 2.98, "difference_as_percent_of_the_gap": 0.6}, "(+1/−1)": {"VASP_eV": 2.96, "dft_eV": 3.0, "difference_as_percent_of_the_gap": 0.6}, "(−1/−2)": {"VASP_eV": 3.26, "dft_eV": 3.23, "difference_as_percent_of_the_gap": -0.6}}, "formation_energy_from_the_elements_in_mid_gap": {"VASP_eV": 8.62, "dft_eV": 8.41, "difference_as_percent": -2.4}, "search_by_charge": {"+4": "It found no state more than 0.05 eV lower.", "+3": "It found no state more than 0.05 eV lower.", "+2": "It found no state more than 0.05 eV lower.", "+1": "It found no state more than 0.05 eV lower.", "−1": "It found no state more than 0.05 eV lower.", "−2": "It found no state more than 0.05 eV lower."}}, "g0w0": {"method": "Our DFT code ran G₀W₀ from r²SCAN, without spin–orbit coupling, on the host's own cell, with a k-mesh of 3×3×3, and on the defect's closed shells, with the supercell's 96 sites and one k-point. A closed shell's quasiparticle gives the level with the atoms held, and our own code corrects that for the cell's size, taking its charge as a point. VASP's energy of the relaxation that follows is added where an electron leaves, and subtracted where one arrives. A level that takes several electrons at once is the mean of its steps. These levels weren't converged in the cell's size or checked against measurements, and a d or f level can depend strongly on the functional from which G₀W₀ starts.", "host's_gap_eV": 5.74, "levels": {"(+4/+3)": {"r²SCAN's_level_as_percent_of_HSE06's_gap": 41, "G₀W₀'s_level_above_its_valence_band_eV": 2.45, "as_percent_of_its_gap": 43, "steps": [{"from_charge": 4, "to_charge": 3, "G₀W₀'s_level_with_the_atoms_held_eV": 4.06, "r²SCAN's_relaxation_energy_eV": 1.44, "change_in_a_larger_supercell_eV": -0.17}]}, "(+3/+2)": {"r²SCAN's_level_as_percent_of_HSE06's_gap": 51, "G₀W₀'s_level_above_its_valence_band_eV": 2.76, "as_percent_of_its_gap": 48, "steps": [{"from_charge": 2, "to_charge": 3, "G₀W₀'s_level_with_the_atoms_held_eV": 1.58, "r²SCAN's_relaxation_energy_eV": 1.21, "change_in_a_larger_supercell_eV": -0.03}]}, "(+2/+1)": {"r²SCAN's_level_as_percent_of_HSE06's_gap": 54, "G₀W₀'s_level_above_its_valence_band_eV": 3.17, "as_percent_of_its_gap": 55, "steps": [{"from_charge": 2, "to_charge": 1, "G₀W₀'s_level_with_the_atoms_held_eV": 5.28, "r²SCAN's_relaxation_energy_eV": 2.07, "change_in_a_larger_supercell_eV": -0.04}]}, "(+1/−1)": {"r²SCAN's_level_as_percent_of_HSE06's_gap": 54, "G₀W₀'s_level_above_its_valence_band_eV": 3.1, "as_percent_of_its_gap": 54, "steps": [{"from_charge": 0, "to_charge": 1, "G₀W₀'s_level_with_the_atoms_held_eV": 1.94, "r²SCAN's_relaxation_energy_eV": 1.04, "change_in_a_larger_supercell_eV": -0.01}, {"from_charge": 0, "to_charge": -1, "G₀W₀'s_level_with_the_atoms_held_eV": 5.62, "r²SCAN's_relaxation_energy_eV": 2.4, "change_in_a_larger_supercell_eV": 0.01}]}, "(−1/−2)": {"r²SCAN's_level_as_percent_of_HSE06's_gap": 59, "G₀W₀'s_level_above_its_valence_band_eV": 3.24, "as_percent_of_its_gap": 56, "steps": [{"from_charge": -2, "to_charge": -1, "G₀W₀'s_level_with_the_atoms_held_eV": 1.9, "r²SCAN's_relaxation_energy_eV": 1.31, "change_in_a_larger_supercell_eV": 0.04}]}}}}, "HSE06": {"method": {"name": "HSE06 supercell at one k-point, with the atoms relaxed from where r²SCAN left them after a search in PBEsol, and corrected for its size, with r²SCAN's changes of energy in a larger supercell of 192 atoms", "program": "Our DFT code, after the semilocal runs in VASP 6.6.1, with our own scripts for the search, the relaxations and the size correction", "known_error": "As it's run here, against 18 measured levels of s and p elements on a site (13 in Si or Ge), this method was 0.08 eV off on average, or 9% of the gap (36% at worst), and mostly too high, where guessing mid-gap is 32% off. That passed our mark. The tests of the method as it's run here weren't blind: the calculation, and our rules for which values count, were refined after results on those cases had been seen, though nothing was fitted to them."}, "values": {"host_band_gap_eV": 5.53, "stable_charges": [4, 3, 2, 0, -2], "further_charges_may_be_stable": true, "transition_levels": [{"charges": "+4/+3", "above_valence_band_eV": 2.46, "below_conduction_band_eV": 3.07}, {"charges": "+3/+2", "above_valence_band_eV": 2.91, "below_conduction_band_eV": 2.62}, {"charges": "+2/0", "above_valence_band_eV": 3.06, "below_conduction_band_eV": 2.47}, {"charges": "0/-2", "above_valence_band_eV": 3.22, "below_conduction_band_eV": 2.31}], "capture_of_a_carrier": {"charge_before": 2, "captures": "hole", "zero_phonon_line_eV": 2.91, "relaxation_energy_eV": 1.44, "mean_phonon_energy_meV": null, "huang_rhys_factor": null, "classical_barrier_to_nonradiative_capture_eV": null, "emission_peak_if_radiative_eV": 1.47, "emission_width_at_300_K_eV": 0.79}}}, "DD-RSH-CAM": {"method": {"name": "DD-RSH-CAM supercell at one k-point, with the atoms relaxed from where r²SCAN left them after a search in PBEsol, and corrected for its size, with r²SCAN's changes of energy in a larger supercell of 192 atoms", "program": "Our DFT code, after the semilocal runs in VASP 6.6.1, with our own scripts for the search, the relaxations and the size correction", "known_error": "As it's run here, against 16 measured levels of s and p elements on a site (13 in Si or Ge), this method was 0.10 eV off on average, or 10% of the gap (42% at worst), and mostly too high, where guessing mid-gap is 31% off. That passed our mark. It gave no value for 2 more. The tests of the method as it's run here weren't blind: the calculation, and our rules for which values count, were refined after results on those cases had been seen, though nothing was fitted to them."}, "values": {"host_band_gap_eV": 6.48, "stable_charges": [4, 3, 2, 0, -2], "further_charges_may_be_stable": true, "transition_levels": [{"charges": "+4/+3", "above_valence_band_eV": 3.18, "below_conduction_band_eV": 3.3}, {"charges": "+3/+2", "above_valence_band_eV": 3.66, "below_conduction_band_eV": 2.82}, {"charges": "+2/0", "above_valence_band_eV": 3.67, "below_conduction_band_eV": 2.81}, {"charges": "0/-2", "above_valence_band_eV": 3.86, "below_conduction_band_eV": 2.62}], "capture_of_a_carrier": {"charge_before": 4, "captures": "electron", "zero_phonon_line_eV": 3.3, "relaxation_energy_eV": 1.55, "mean_phonon_energy_meV": null, "huang_rhys_factor": null, "classical_barrier_to_nonradiative_capture_eV": null, "emission_peak_if_radiative_eV": 1.75, "emission_width_at_300_K_eV": 0.88}}}}, "agreement": "The functionals r²SCAN, HSE06 and DD-RSH-CAM agree that this defect can turn positive (a donor level) or negative (an acceptor level), but not on its charges: in r²SCAN it is stable at a charge of +4, +3, +2, +1, −1 and −2; in HSE06 and DD-RSH-CAM at +4, +3, +2, 0 and −2. A level counts here however deep it is, and needn't dope the crystal. Further charges may be stable in each. Of the levels that can be compared, (+4/+3) differs most: r²SCAN, HSE06 and DD-RSH-CAM put it 41%, 44% and 49% of the way up their gaps, and differ by 8% of the gap. These results aren't independent: the hybrids start from r²SCAN's structures and spins, or from each other's, and try no other charge, and r²SCAN takes HSE06's band edges.", "formation_energy_from_the_elements_in_mid_gap": {"about": "The guest comes from its element at 0 K, and any atom that it replaces returns to its own, so no compound limits their chemical potentials. The Fermi level is in the middle of HSE06's gap, and each method has its own lowest charge there. The elements have r²SCAN's structures and magnetic orders in each method, but for weak moments and moves worth under 0.05 eV, and any change that r²SCAN found in a larger supercell is added in each. Unless it's noted otherwise, the r²SCAN and rev-vdW-DF2 values are VASP's, shifted by our DFT code's difference from it on single points in r²SCAN. The HSE06 value comes from the same code and supercells as its levels, with no dispersion forces. The rev-vdW-DF2 value comes from single points in VASP on r²SCAN's structures and spins, at each charge within 0.5 eV of the lowest in r²SCAN. HSE06's and rev-vdW-DF2's formation energies haven't been checked against measurements. The charge in mid-gap is +3 in r²SCAN, +3 in HSE06, +2 in rev-vdW-DF2. The shift of VASP's values is 0.21 eV downwards.", "r²SCAN": {"program": "VASP, shifted towards our DFT code", "charge": 3, "energy_eV": 8.41}, "HSE06": {"program": "our DFT code", "charge": 3, "energy_eV": 7.97, "by_charge_with_fermi_level_at_valence_band_top_eV": {"+4": -2.78, "+3": -0.33, "+2": 2.58, "0": 8.7, "−2": 15.14}}, "rev-vdW-DF2": {"program": "VASP, shifted towards our DFT code", "charge": 2, "energy_eV": 8.42}, "agreement": {"on_the_sign": "they agree", "spread_eV": 0.45, "spread_as_percent_of_the_mean_size": 5}}, "explaining_quantities": {"about": "These are for the first supercell, and the charges that came out stable, except those whose energy is only an estimate. Each functional relaxes from the last one's structure, and stops once it's predicted to gain under 8 meV more (16 in r²SCAN, after its first step), so distances may be a few hundredths of an Å off its own minimum, or still the last one's. One k-point can split bonds that should be equal, by as much as 6% for a soft centre in a narrow gap, and so a splitting of that size doesn't show a real distortion. A guest's move off its site may be false too. Orbitals are Kohn–Sham ones at the supercell's one k-point, which misses the band edges, and count from that functional's own valence-band top with no correction for the cell's charge, so they aren't transition levels. The nearest atoms needn't all be bonded.", "host_band_edges_on_r²SCAN's_structure_with_the_mean_potentials_aligned": {"r²SCAN": {"valence_band_top_eV": 0.0, "conduction_band_bottom_eV": 4.39}, "HSE06": {"valence_band_top_eV": -0.73, "conduction_band_bottom_eV": 4.77}}, "host_static_permittivity_in_r²SCAN_principal_values": [21.9, 27.6, 28.1], "r²SCAN": {"moments_and_shares": "within VASP's atomic spheres", "nearest_atoms_of_the_replaced_atom_Å": {"Zr": [2.04, 2.16, 2.16], "O": [2.54]}, "by_charge": {"+4": {"no_atom_moved_in_this_functional": true, "nearest_atoms_Å": {"O": [1.31, 1.32, 2.26], "Zr": [2.26]}, "guest_off_its_site_Å": 1.82, "largest_move_of_a_host_atom_Å": 0.48, "the_cell's_moment_μB": 0, "highest_filled_orbital": {"eV": -0.12, "percent_on_the_guest": 9}, "lowest_empty_orbital": {"eV": 3.11, "percent_on_the_guest": 33}}, "+3": {"nearest_atoms_Å": {"O": [1.38, 1.4], "Zr": [2.23, 2.29]}, "guest_off_its_site_Å": 1.58, "largest_move_of_a_host_atom_Å": 0.41, "the_cell's_moment_μB": 1, "moment_on_the_guest_μB": 0.32, "highest_filled_orbital": {"eV": 1.49, "percent_on_the_guest": 33}, "lowest_empty_orbital": {"eV": 3.06, "percent_on_the_guest": 28}}, "+2": {"no_atom_moved_in_this_functional": true, "nearest_atoms_Å": {"O": [1.44, 1.51], "Zr": [2.2, 2.27]}, "guest_off_its_site_Å": 1.59, "largest_move_of_a_host_atom_Å": 0.34, "the_cell's_moment_μB": 0, "highest_filled_orbital": {"eV": 1.7, "percent_on_the_guest": 32}, "lowest_empty_orbital": {"eV": 4.23, "percent_on_the_guest": 1}}, "+1": {"no_atom_moved_in_this_functional": true, "nearest_atoms_Å": {"O": [1.4], "Zr": [2.23, 2.24, 2.41]}, "guest_off_its_site_Å": 0.6, "largest_move_of_a_host_atom_Å": 0.77, "the_cell's_moment_μB": 1, "moment_on_the_guest_μB": 0.32, "highest_filled_orbital": {"eV": 1.74, "percent_on_the_guest": 36}, "lowest_empty_orbital": {"eV": 2.96, "percent_on_the_guest": 30}}, "-1": {"no_atom_moved_in_this_functional": true, "nearest_atoms_Å": {"Zr": [2.11, 2.17, 2.2], "O": [2.64]}, "guest_off_its_site_Å": 0.12, "largest_move_of_a_host_atom_Å": 0.17, "the_cell's_moment_μB": 1, "moment_on_the_guest_μB": 0.35, "highest_filled_orbital": {"eV": 1.63, "percent_on_the_guest": 38}, "lowest_empty_orbital": {"eV": 3.17, "percent_on_the_guest": 30}}, "-2": {"no_atom_moved_in_this_functional": true, "nearest_atoms_Å": {"Zr": [2.08, 2.1, 2.13, 2.33], "O": [2.6]}, "guest_off_its_site_Å": 0.5, "largest_move_of_a_host_atom_Å": 0.44, "the_cell's_moment_μB": 0, "highest_filled_orbital": {"eV": 1.42, "percent_on_the_guest": 34}, "lowest_empty_orbital": {"eV": 4.4, "percent_on_the_guest": 1}}}}, "HSE06": {"moments_and_shares": "Hirshfeld's and Voronoi's, in our DFT code", "nearest_atoms_of_the_replaced_atom_Å": {"Zr": [2.04, 2.15, 2.16], "O": [2.54]}, "by_charge": {"+4": {"nearest_atoms_Å": {"O": [1.29, 1.31, 2.29], "Zr": [2.25]}, "guest_off_its_site_Å": 1.81, "largest_move_of_a_host_atom_Å": 0.5, "the_cell's_moment_μB": 0, "highest_filled_orbital": {"eV": -0.04, "percent_on_the_guest": 26}, "lowest_empty_orbital": {"eV": 4.34, "percent_on_the_guest": 36}}, "+3": {"nearest_atoms_Å": {"O": [1.37, 1.39], "Zr": [2.24, 2.29]}, "guest_off_its_site_Å": 1.59, "largest_move_of_a_host_atom_Å": 0.41, "the_cell's_moment_μB": 1, "moment_on_the_guest_μB": 0.41, "highest_filled_orbital": {"eV": 1.82, "percent_on_the_guest": 42}, "lowest_empty_orbital": {"eV": 4.16, "percent_on_the_guest": 37}}, "+2": {"nearest_atoms_Å": {"O": [1.44, 1.49], "Zr": [2.19, 2.26]}, "guest_off_its_site_Å": 1.59, "largest_move_of_a_host_atom_Å": 0.35, "the_cell's_moment_μB": 0, "highest_filled_orbital": {"eV": 1.95, "percent_on_the_guest": 42}, "lowest_empty_orbital": {"eV": 5.36, "percent_on_the_guest": 4}}, "0": {"nearest_atoms_Å": {"O": [1.52], "Zr": [2.2, 2.2, 2.2]}, "guest_off_its_site_Å": 0.6, "largest_move_of_a_host_atom_Å": 0.66, "the_cell's_moment_μB": 0, "highest_filled_orbital": {"eV": 2.06, "percent_on_the_guest": 48}, "lowest_empty_orbital": {"eV": 5.46, "percent_on_the_guest": 5}}, "-2": {"nearest_atoms_Å": {"Zr": [2.08, 2.09, 2.13, 2.33], "O": [2.6]}, "guest_off_its_site_Å": 0.48, "largest_move_of_a_host_atom_Å": 0.44, "the_cell's_moment_μB": 0, "highest_filled_orbital": {"eV": 1.65, "percent_on_the_guest": 49}, "lowest_empty_orbital": {"eV": 5.52, "percent_on_the_guest": 3}}}}, "DD-RSH-CAM": {"moments_and_shares": "Hirshfeld's and Voronoi's, in our DFT code", "nearest_atoms_of_the_replaced_atom_Å": {"Zr": [2.04, 2.13, 2.17], "O": [2.54]}, "by_charge": {"+4": {"nearest_atoms_Å": {"O": [1.27, 1.29, 2.32], "Zr": [2.26]}, "guest_off_its_site_Å": 1.82, "largest_move_of_a_host_atom_Å": 0.53, "the_cell's_moment_μB": 0, "highest_filled_orbital": {"eV": 0.17, "percent_on_the_guest": 35}, "lowest_empty_orbital": {"eV": 5.41, "percent_on_the_guest": 34}}, "+3": {"nearest_atoms_Å": {"O": [1.36, 1.38], "Zr": [2.24, 2.29]}, "guest_off_its_site_Å": 1.61, "largest_move_of_a_host_atom_Å": 0.44, "the_cell's_moment_μB": 1, "moment_on_the_guest_μB": 0.42, "highest_filled_orbital": {"eV": 2.11, "percent_on_the_guest": 43}, "lowest_empty_orbital": {"eV": 5.2, "percent_on_the_guest": 36}}, "+2": {"nearest_atoms_Å": {"O": [1.44, 1.47], "Zr": [2.22, 2.26]}, "guest_off_its_site_Å": 1.6, "largest_move_of_a_host_atom_Å": 0.37, "the_cell's_moment_μB": 0, "highest_filled_orbital": {"eV": 2.37, "percent_on_the_guest": 43}, "lowest_empty_orbital": {"eV": 6.28, "percent_on_the_guest": 4}}, "0": {"nearest_atoms_Å": {"O": [1.51], "Zr": [2.19, 2.19, 2.22]}, "guest_off_its_site_Å": 0.57, "largest_move_of_a_host_atom_Å": 0.69, "the_cell's_moment_μB": 0, "highest_filled_orbital": {"eV": 2.33, "percent_on_the_guest": 49}, "lowest_empty_orbital": {"eV": 6.41, "percent_on_the_guest": 5}}, "-2": {"nearest_atoms_Å": {"Zr": [2.08, 2.09, 2.14, 2.32]}, "guest_off_its_site_Å": 0.45, "largest_move_of_a_host_atom_Å": 0.43, "the_cell's_moment_μB": 0, "highest_filled_orbital": {"eV": 1.89, "percent_on_the_guest": 50}, "lowest_empty_orbital": {"eV": 6.46, "percent_on_the_guest": 3}}}}}, "structure": {"host": {"relaxed_in": "r²SCAN", "relaxed_by": "our DFT code", "cell": {"a": 5.286, "b": 5.072, "c": 5.097}, "sites": [["Zr", "4a", 0.0306, 0.2335, 0], ["O", "4a", 0.1342, 0.4323, 0.3583], ["O", "4a", 0.2294, 0.9637, 0.7512]], "starting_structure": "a calculated one from the Materials Project"}, "defect_in_r²SCAN": {"supercell_vectors_Å": [[10.572, 0.0, 0.0], [5.286, -10.144, 0.0], [5.286, 0.0, -10.195]], "the_16_nearest_atoms_from_the_guest_by_charge_Å": {"+4": [["O", 1.0, -0.43, 0.74], ["O", -1.15, 0.08, 0.64], ["Zr", -1.17, 1.55, -1.15], ["O", 0.37, 2.22, 0.24], ["Zr", -0.76, -1.78, 1.74], ["Zr", 1.84, -1.58, -1.07], ["O", 0.41, -2.82, 0.26], ["Zr", 2.05, 1.37, 1.59], ["O", 2.42, 0.19, -1.77], ["O", -2.62, 0.23, -1.77], ["O", 0.47, 2.18, -2.34], ["O", -0.14, -0.53, 3.32], ["O", -2.3, -2.44, 0.31], ["O", -2.31, 2.54, 0.24], ["O", 0.52, -2.58, -2.31], ["O", 0.56, 2.2, 2.81]], "+3": [["O", -0.19, 0.11, -1.36], ["O", -1.24, 0.07, 0.64], ["Zr", 0.41, 1.42, 1.67], ["Zr", 0.78, -1.81, -1.17], ["O", -0.66, -2.56, 0.22], ["O", -0.75, 2.58, 0.26], ["Zr", -2.11, 1.27, -1.1], ["O", 1.98, 2.14, 0.29], ["O", 2.41, -0.58, -1.74], ["Zr", -2.3, -1.63, 1.53], ["O", -0.19, 0.17, 3.25], ["O", -2.81, -0.49, -1.82], ["O", 1.98, -2.76, 0.25], ["O", -0.88, 2.43, -2.32], ["O", -0.83, -2.52, -2.35], ["O", 1.75, 2.12, -2.28]], "+2": [["O", -1.08, 0.55, 0.78], ["O", 1.21, 0.04, 0.9], ["Zr", -0.43, -1.29, 1.73], ["Zr", -0.88, 1.91, -0.87], ["Zr", 1.92, -1.15, -0.82], ["O", 0.72, -2.62, 0.45], ["O", 0.6, 2.7, 0.43], ["O", -2.07, -2.08, 0.42], ["O", -2.43, 0.65, -1.61], ["O", 2.64, 0.6, -1.59], ["O", 0.74, -2.23, -2.15], ["Zr", 2.21, 1.75, 1.71], ["O", 0.72, 2.6, -2.15], ["O", 0.08, -0.09, 3.47], ["O", -1.85, -2.01, -2.15], ["Zr", -0.81, -3.38, -0.86]], "+1": [["O", 1.37, 0.29, 0.01], ["Zr", 1.26, -1.59, 0.92], ["Zr", -1.44, 1.51, 0.81], ["Zr", -1.06, -1.27, -1.75], ["O", 0.21, 2.58, -0.48], ["O", 0.66, -0.26, -2.57], ["Zr", 1.46, 1.47, -1.81], ["O", 0.14, -2.74, -0.45], ["O", 0.73, -0.36, 2.71], ["O", -3.06, 0.37, 0.05], ["O", 0.0, 2.4, 2.1], ["O", -1.98, 0.38, -2.52], ["O", -1.94, 0.41, 2.61], ["O", -2.43, -2.26, -0.43], ["O", -0.03, -2.73, 2.13], ["O", 2.84, -2.26, -0.42]], "-1": [["Zr", -0.83, 1.82, 0.65], ["Zr", 1.82, -1.0, 0.62], ["Zr", -0.46, -0.93, -1.94], ["O", 0.78, -2.44, -0.66], ["O", -2.65, 0.8, -0.06], ["O", -1.88, -1.93, -0.66], ["O", 2.68, 0.75, -0.07], ["O", 1.36, -0.01, 2.59], ["O", 0.77, 2.77, -0.62], ["O", 1.29, 0.05, -2.67], ["O", -1.35, 0.8, 2.55], ["O", 0.6, -2.37, 1.91], ["O", -1.39, 0.74, -2.69], ["Zr", -0.46, -0.92, 3.12], ["Zr", 2.13, 1.74, -1.9], ["O", -2.05, -1.94, 1.89]], "-2": [["Zr", -1.13, 1.45, 0.98], ["Zr", -0.8, -1.19, -1.53], ["Zr", 1.39, -1.25, 1.01], ["Zr", 1.57, 1.21, -1.23], ["O", 2.54, 0.36, 0.38], ["O", 0.83, -0.17, -2.54], ["O", 0.43, 2.64, -0.24], ["O", 0.37, -2.71, -0.25], ["O", -2.91, 0.44, 0.26], ["O", -1.84, 0.39, -2.38], ["O", 0.93, -0.26, 2.9], ["O", -2.24, -2.24, -0.27], ["O", -1.72, 0.45, 2.8], ["O", 0.22, 2.46, 2.31], ["O", 0.19, -2.61, 2.31], ["O", -2.24, 2.83, -0.25]]}}}, "notes": {"on all the methods": ["Charges from +4 to −2 were calculated, in a supercell of 96 atoms whose images lie 10.6 Å apart. There, at one mean-value k-point, away from Γ, VASP relaxed 232 defect structures with PBEsol, and then, with r²SCAN, the best at each charge that the defect held. A relaxation stops, often at its first step in the second functional, once it is predicted to gain under 4 meV more in the first or 8 meV in the second (16 after its first step), and that gain is counted. One that runs out of steps may have up to 50 meV left. The size correction (after Kumagai and Oba) uses a static permittivity of 22 to 28 by axis. Of the structures in PBEsol, 76 began from random distortions on the reported site, at charges of +4, +3, +2, +1, 0, −1 and −2. Where PBEsol left other forms near the best there, the lowest few were relaxed in r²SCAN too. Last, 13 in PBEsol began from the best structure of a nearby charge. That stage, with its finds carried to nearby charges, lowered the first supercell's own state by 0.08 eV at +3. Since the first supercell's size can decide between close structures, three more of them, at a charge of +4, were relaxed in r²SCAN in a larger one too. No clearly lower state came of that. Each of two sites of O had its own search through the charges. The numbers here are for the site O1, on which the defect costs least in r²SCAN, to within 0.05 eV, at a charge of +2.", "The levels on the other site are only for information, and are from r²SCAN's energies in the first supercell, counted from HSE06's valence-band top. On O2 it costs 0.05 eV more in mid-gap, and has (+4/+2) at 2.80 eV; (+2/−2) at 2.91 eV.", "Only the nearest neighbours are listed, so longer bonds may be left out.", "An element's sites are numbered in the order in which the structure lists them.", "Every value leaves out spin–orbit coupling, which in r²SCAN hardly changes the host's gap.", "The host was relaxed with its symmetry kept. On a coarser k-mesh that both codes took, VASP's gap with the supercell's PAW files differs from our DFT code's in HSE06 by +0.004 eV (+0.1%), and in DD-RSH-CAM by +0.013 eV (+0.2%).", "DD-RSH-CAM's share of exact exchange comes from the electronic permittivity in r²SCAN, and wasn't made self-consistent. Fitted to the screening in the random-phase approximation on r²SCAN's bands, its inverse range is 1.49 Å⁻¹.", "The search can still miss a lower structure. In 91 settled defects of a random sample, twelve further random starting structures at each charge that they held lowered the least energy at some Fermi level by over 0.1 eV in 11, in r²SCAN's first supercell. The median of those falls was 0.4 eV (17% of the gap), and the largest 1.9 eV. Counting unstable charges too, 27 of 424 states fell by over 0.1 eV. This record's values include no such further random structures.", "At a charge of +3, the stage with random starts replaced the search's earlier state, for a gain of under 0.5 eV. That earlier state didn't go on to any larger supercell or hybrid, where it could be the lower. ", "To scale any error here, 0.1 eV is 1.8% of this crystal's gap in HSE06. The tests and other runs of ours that the methods' notes cite mostly used earlier builds of the programs."], "on r²SCAN": ["Aligned by the mean electrostatic potential, HSE06's valence-band top lies 0.73 eV below r²SCAN's, and its conduction-band bottom 0.38 eV above r²SCAN's, whose gap is 4.39 eV with the supercell's settings. Unless it is said below, a deep level stays put while those edges move, so its depth changes by that edge's shift.", "With r²SCAN, VASP also relaxed the states that are stable or nearly so in a larger supercell, of 192 atoms whose images lie 14.4 Å apart, and corrected them likewise. That changed their energies by +0.22 eV at +4, +0.05 eV at +3, +0.02 eV at +2, −0.02 eV at +1, −0.02 eV at 0, −0.01 eV at −1 and +0.03 eV at −2. The results include those changes, while the structures and the relaxation that follows a capture are the first cell's. Any other charge takes the change of the nearest one that was repeated. Counting from the valence-band top, the first cell alone gave (+4/+3) at 2.45 eV; (+3/+2) at 2.81 eV; (+2/−1) at 2.97 eV; (−1/−2) at 3.22 eV. A still larger cell might move (+4/+3) by up to as much again, either way.", "The level (+1/−1) takes more than one electron at once, but there the charge 0 lies 0.01 eV higher, so near that a negative U isn't shown.", "At a charge of −2, it has 4 Zr at 2.08 to 2.33 Å, where O had 3 Zr at 2.04 to 2.16 Å, and lies 0.5 Å off the site. At a charge of −1, with one unpaired electron and 59% of the atoms' spin on one C, it has 3 Zr at 2.11 to 2.20 Å, where O had 3 Zr at 2.04 to 2.16 Å. At a charge of +1, with one unpaired electron and 46% of the atoms' spin on one C, it has 1 O at 1.40 Å and 1 Zr at 2.23 Å, where O had 3 Zr at 2.04 to 2.16 Å (of which 2 Zr are now 2.24 to 2.41 Å away), and lies 0.6 Å off the site, and one O atom has moved 0.8 Å towards the defect's site. At a charge of +2, it has 2 O at 1.44 to 1.51 Å, where O had 3 Zr at 2.04 to 2.16 Å (of which 3 Zr are now 2.27 to 3.78 Å away), and lies 1.6 Å off the site. At a charge of +3, with one unpaired electron and 45% of the atoms' spin on one C, it has 2 O at 1.39 Å and 2 Zr at 2.23 to 2.29 Å, where O had 3 Zr at 2.04 to 2.16 Å (of which 1 Zr is now 3.90 Å away), and lies 1.6 Å off the site.", "At a charge of +2 the defect can capture a hole from the valence-band top, which frees 2.78 eV. The atoms then rearrange, by 10.0 amu^½ Å in mass-weighted distance, and give 1.21 eV to phonons, so the emission peaks at 1.57 eV. Of that relaxation, 0.26 eV is the correction for the cell's size, mostly for the ions' polarisation beyond it. The motion and its forces are only those within the cell. An atom moves by 1.5 Å or more, even to the nearest copy of the final structure. Any error in HSE06's gap passes into these energies. One pair of parabolas doesn't describe so long a move, so the phonons' energy, the Huang–Rhys factor and the barrier can't be trusted. The hole is taken from its band's edge, though by this method it first traps itself in this crystal, by 0.52 eV, which would lower the zero-phonon line by as much. In our tests of an earlier version of this method in GaN, emission peaks were 0.15 to 0.9 eV too low, or 4 to 26% of its gap.", "The search stops at a charge of +4, though the defect may have more electrons to lose. So a level may be missing, and the formation energy too high where the Fermi level is low. Runs beyond it were made, but some didn't settle or moved atoms too far out for this cell.", "O₂ is taken as no richer than at 1000 K and 1 bar, and all else is at 0 K. With the Fermi level less than 1.68 eV above the valence-band top, or less than 0.25 eV below the conduction-band bottom, its energy is below zero, so it would form until it had pushed the Fermi level back.", "The charge +2 is stable by only 0.09 eV, which is within this method's error, so it may not be stable at all. Its structure at a charge of +4 isn't described here, and may differ by bonds that are broken or made. HSE06 often makes so wide a gap too narrow, by a few tenths of an eV or, in the widest, by over 2 eV, so levels may lie further from one edge or both than is given, and one just inside the true gap may be missed. The edges' error also passes into the formation energies of charged states, and of those with a shallow or localised carrier.", "The chemical potentials rest on energies at 0 K in r²SCAN, by our DFT code, of the elements, the host and any competing phases, each relaxed within its symmetry and searched for lower magnetic states in small cells. Those phases were picked from lists of known and predicted crystals by earlier calculations and learned potentials' estimates, so one may have been missed. Unmeasured cells that seem to be only the host with a little of the guest weren't counted."], "on HSE06": ["Our DFT code then relaxed the perfect cell and seven of the defect's structures in HSE06, on the same lattice. The perfect cell's atoms moved by up to 0.02 Å, which gained 0.05 eV, and the defect's structures were given the same moves beforehand. The valence-band top and the gap of 5.53 eV are HSE06's by our DFT code for the crystal's own cell, whose atoms were relaxed likewise, but on a k-mesh and with its symmetry kept. That widened the gap by 0.03 eV.", "At each structure's end our DFT code searched for a lower electronic state, with the net spin free. The atoms were held in that search, so it can miss a state that is lower only once they have moved. For the states that count it found none more than 0.03 eV lower.", "With r²SCAN, VASP also relaxed the states that are stable or nearly so in a larger supercell, of 192 atoms whose images lie 14.4 Å apart, and corrected them likewise. That changed their energies by +0.22 eV at +4, +0.05 eV at +3, +0.02 eV at +2, −0.02 eV at +1, −0.02 eV at 0, −0.01 eV at −1 and +0.03 eV at −2. HSE06 wasn't run in that cell, and its energies at those charges are given the same changes. A still larger cell might move a level by up to as much again, either way. Any other charge takes the change of the nearest one that was repeated.", "As the Fermi level rises through the gap, the defect's charge goes from +4 to +3, then +2, then 0, then −2. (+4/+3) lies 2.46 eV above the valence-band top and 3.07 eV below the conduction-band bottom. (+3/+2) lies 2.91 eV above the valence-band top and 2.62 eV below the conduction-band bottom. (+2/0) lies 3.06 eV above the valence-band top and 2.47 eV below the conduction-band bottom. It takes more than one electron at once, but there the charge +1 lies 0.06 eV higher, so near that a negative U isn't shown. (0/−2) lies 3.22 eV above the valence-band top and 2.31 eV below the conduction-band bottom. It takes more than one electron at once, but there the charge −1 lies 0.09 eV higher, so near that a negative U isn't shown.", "Counting from the valence-band top, the study from r²SCAN's energies, in HSE06's gap of 5.50 eV on r²SCAN's structure, has (+4/+3) at 2.28 eV; (+3/+2) at 2.78 eV; (+2/+1) at 2.95 eV; (+1/−1) at 2.96 eV; (−1/−2) at 3.26 eV.", "At a charge of −2, it has 4 Zr at 2.08 to 2.33 Å, where O had 3 Zr at 2.04 to 2.16 Å, and lies 0.5 Å off the site. At a charge of 0, it has 1 O at 1.52 Å and 3 Zr at 2.20 Å, where O had 3 Zr at 2.04 to 2.16 Å, and lies 0.6 Å off the site. At a charge of +2, it has 2 O at 1.44 to 1.49 Å, where O had 3 Zr at 2.04 to 2.16 Å (of which 3 Zr are now 2.26 to 3.78 Å away), and lies 1.6 Å off the site. At a charge of +3, with one unpaired electron and 42% of the atoms' spin on one C, it has 2 O at 1.38 Å and 1 Zr at 2.29 Å, where O had 3 Zr at 2.04 to 2.16 Å (of which 2 Zr are now 2.24 to 3.93 Å away), and lies 1.6 Å off the site. At a charge of +4, it has 2 O at 1.30 Å, where O had 3 Zr at 2.04 to 2.16 Å (of which 3 Zr are now 2.25 to 4.10 Å away), and lies 1.8 Å off the site.", "The defect's own relaxation in HSE06 gained 0.05 eV at +4, 0.03 eV at +3, 0.02 eV at +2, 0.01 eV at +1, 0.02 eV at 0, 0.01 eV at −1 and 0.01 eV at −2.", "At a charge of +2 the defect can capture a hole from the valence-band top, which frees 2.91 eV. The atoms then rearrange, by 10.1 amu^½ Å in mass-weighted distance, and give 1.44 eV to phonons, so the emission peaks at 1.47 eV. Of that relaxation, 0.30 eV is the correction for the cell's size, mostly for the ions' polarisation beyond it. The motion and its forces are only those within the cell. An atom moves by 1.5 Å or more, even to the nearest copy of the final structure. Any error in HSE06's gap passes into these energies. One pair of parabolas doesn't describe so long a move, so the phonons' energy, the Huang–Rhys factor and the barrier can't be trusted. This hybrid's light, as it's calculated here, wasn't checked against measurement.", "The search stops at a charge of +4, though the defect may have more electrons to lose. So a level may be missing where the Fermi level is low. Runs beyond it were made, but some didn't settle or moved atoms too far out for this cell.", "HSE06 often makes so wide a gap too narrow, by a few tenths of an eV or, in the widest, by over 2 eV, so levels may lie further from one edge or both than is given, and one just inside the true gap may be missed."], "on DD-RSH-CAM": ["Our DFT code then relaxed the perfect cell and seven of the defect's structures in DD-RSH-CAM, on the same lattice. The perfect cell's atoms moved by up to 0.06 Å, which gained 0.20 eV, and the defect's structures were given the same moves beforehand. The valence-band top and the gap of 6.48 eV are DD-RSH-CAM's by our DFT code for the crystal's own cell, whose atoms were relaxed likewise, but on a k-mesh and with its symmetry kept. That widened the gap by 0.08 eV. DD-RSH-CAM's share of exact exchange falls from 100% at short range to 20% at long range, which is the inverse of the crystal's electronic permittivity, and is half way between at 0.3 Å. Where a band edge is made of d levels whose shell isn't full, DD-RSH-CAM's gap can be far too wide: by 1 to 3 eV in the monoxides from MnO to NiO (Liu et al., 2020, J. Phys.: Condens. Matter 32, 015502). In our tests it is 0.7 eV too wide in TiO₂, whose shell is empty, and in LiCoO₂, whose cobalt has no moment, it is 6.5 eV where HSE06 gives 4.2.", "At each structure's end our DFT code searched for a lower electronic state, with the net spin free. The atoms were held in that search, so it can miss a state that is lower only once they have moved. For the states that count it found none more than 0.03 eV lower.", "With r²SCAN, VASP also relaxed the states that are stable or nearly so in a larger supercell, of 192 atoms whose images lie 14.4 Å apart, and corrected them likewise. That changed their energies by +0.22 eV at +4, +0.05 eV at +3, +0.02 eV at +2, −0.02 eV at +1, −0.02 eV at 0, −0.01 eV at −1 and +0.03 eV at −2. DD-RSH-CAM wasn't run in that cell, and its energies at those charges are given the same changes. A still larger cell might move a level by up to as much again, either way. Any other charge takes the change of the nearest one that was repeated.", "As the Fermi level rises through the gap, the defect's charge goes from +4 to +3, then +2, then 0, then −2. (+4/+3) lies 3.18 eV above the valence-band top and 3.30 eV below the conduction-band bottom. (+3/+2) lies 3.66 eV above the valence-band top and 2.82 eV below the conduction-band bottom. (+2/0) lies 3.67 eV above the valence-band top and 2.81 eV below the conduction-band bottom. It takes more than one electron at once, but there the charge +1 lies 0.02 eV higher, so near that a negative U isn't shown. (0/−2) lies 3.86 eV above the valence-band top and 2.62 eV below the conduction-band bottom. It takes more than one electron at once (negative U), and there the charge −1 lies 0.14 eV higher.", "Counting from the valence-band top, the study from r²SCAN's energies, in HSE06's gap of 5.5 eV, has (+4/+3) at 2.28 eV; (+3/+2) at 2.78 eV; (+2/+1) at 2.95 eV; (+1/−1) at 2.96 eV; (−1/−2) at 3.26 eV. That puts (+4/+3) 3.22 eV, (+3/+2) 2.72 eV, (+2/+1) 2.54 eV, (+1/−1) 2.54 eV and (−1/−2) 2.24 eV below HSE06's conduction-band bottom.", "At a charge of −2, it has 4 Zr at 2.08 to 2.32 Å, where O had 3 Zr at 2.03 to 2.17 Å, and lies 0.5 Å off the site. At a charge of 0, it has 1 O at 1.51 Å and 3 Zr at 2.19 to 2.22 Å, where O had 3 Zr at 2.03 to 2.17 Å, and lies 0.6 Å off the site. At a charge of +2, it has 2 O at 1.44 to 1.47 Å and 1 Zr at 2.37 Å, where O had 3 Zr at 2.03 to 2.17 Å (of which 2 Zr are now 2.26 to 3.77 Å away), and lies 1.6 Å off the site. At a charge of +3, with one unpaired electron and 42% of the atoms' spin on one C, it has 2 O at 1.37 Å and 1 Zr at 2.29 Å, where O had 3 Zr at 2.03 to 2.17 Å (of which 2 Zr are now 2.24 to 3.96 Å away), and lies 1.6 Å off the site. At a charge of +4, it has 2 O at 1.28 Å, where O had 3 Zr at 2.03 to 2.17 Å (of which 3 Zr are now 2.26 to 4.09 Å away), and lies 1.8 Å off the site.", "The defect's own relaxation in DD-RSH-CAM gained 0.21 eV at +4, 0.11 eV at +3, 0.08 eV at +2, 0.05 eV at +1, 0.05 eV at 0, 0.02 eV at −1 and 0.04 eV at −2.", "At a charge of +4 the defect can capture an electron from the conduction-band bottom, which frees 3.30 eV. The atoms then rearrange, by 9.4 amu^½ Å in mass-weighted distance, and give 1.55 eV to phonons, so the emission peaks at 1.75 eV. Of that relaxation, 0.28 eV is the correction for the cell's size, mostly for the ions' polarisation beyond it. The motion and its forces are only those within the cell. An atom moves by 1.5 Å or more, even to the nearest copy of the final structure. Any error in DD-RSH-CAM's gap passes into these energies. One pair of parabolas doesn't describe so long a move, so the phonons' energy, the Huang–Rhys factor and the barrier can't be trusted. This hybrid's light, as it's calculated here, wasn't checked against measurement.", "The search stops at a charge of +4, though the defect may have more electrons to lose. So a level may be missing where the Fermi level is low. Runs beyond it were made, but some didn't settle or moved atoms too far out for this cell."]}, "run_times": ["HSE06 single point, with a search for lower states, in our DFT code, 2 runs (96 atoms): 512 to 897 s each on 8 vCPUs (AMD EPYC, Intel Xeon).", "HSE06 relaxation, with a search for lower states, in our DFT code, 9 runs (96 atoms): 405 to 2,232 s each on 8 vCPUs (AMD EPYC, Intel Xeon).", "HSE06 band edges of the host in our DFT code (12 atoms): 16 s on 16 vCPUs (AMD EPYC).", "HSE06 relaxation of the host's own cell in our DFT code (12 atoms): 37 s on 8 vCPUs (AMD EPYC).", "HSE06 band edges of the host in our DFT code (12 atoms): 73 s on 8 vCPUs (Intel Xeon).", "DD-RSH-CAM single point, with a search for lower states, in our DFT code, 2 runs (96 atoms): 825 to 883 s each on 8 vCPUs (AMD EPYC).", "DD-RSH-CAM relaxation, with a search for lower states, in our DFT code, 9 runs (96 atoms): 855 to 4,763 s each on 8 vCPUs (AMD EPYC, Intel Xeon).", "DD-RSH-CAM band edges of the host in our DFT code (12 atoms): 26 s on 16 vCPUs (AMD EPYC).", "DD-RSH-CAM relaxation of the host's own cell in our DFT code (12 atoms): 79 s on 8 vCPUs (AMD EPYC).", "DD-RSH-CAM band edges of the host in our DFT code (12 atoms): 36 s on 8 vCPUs (AMD EPYC).", "HSE06 single point of a reference in our DFT code, 2 runs (2 to 4 atoms): 10 to 24 s each on 8 vCPUs (AMD EPYC).", "r²SCAN single point, with a search for lower states, in our DFT code, 7 runs (96 atoms): 90 to 348 s each on 8 vCPUs (AMD EPYC, Intel Xeon).", "r²SCAN single point of a reference in our DFT code, 2 runs (2 to 4 atoms): 4 to 9 s each on 8 vCPUs (AMD EPYC).", "G₀W₀ of the host in our DFT code (12 atoms): 18 s on 16 vCPUs (AMD EPYC).", "G₀W₀ of a doped supercell in our DFT code, 4 runs (96 atoms): 204 to 304 s each on 16 vCPUs (Intel Xeon)."]}